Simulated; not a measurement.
{"formula": "Zn2Pt2O7", "space_group": "Fd-3m", "property": "band gap", "method": {"name": "HSE06, without phonons or spin–orbit coupling", "program": "dft", "known_error": "In our tests HSE06 and r²SCAN disagreed on which magnets are half-metals, as on Co₂MnSi and Co₂FeSi, and we have no test of one spin's gap against measurement."}, "notes": ["HSE06 exaggerates a metal's splitting of the spins, and can make a half-metal of one that really has no such gap, or no moments.", "The calculation keeps the crystal's symmetry, so it could miss a gap that needs orbitals or charges to order, or atoms to pair.", "Spin–orbit coupling, which is left out, can open a gap in a partly filled 4d or 5d shell.", "The remaining notes are on the crystal's structure and ground state.", "Without a U, r²SCAN can turn an insulating oxide or halide with moments into a metal.", "r²SCAN can give a metal moments that are too large, or that the real one lacks, and can choose the wrong order."], "values": {"band_gap_eV": 0.0, "gap_of_one_spin_eV": 3.96, "sizes_of_the_largest_moments_within_atomic_spheres_μB": {"O": 0.36, "Pt": 0.28}}, "structure": {"origin_choice": 2, "cell": {"a": 9.828}, "sites": [["Zn", "16c", 0, 0, 0], ["Pt", "16d", 0.5, 0.5, 0.5], ["O", "8a", 0.125, 0.125, 0.125], ["O", "48f", 0.4104, 0.125, 0.125]], "relaxed_in": "r²SCAN", "starting_structure": "a calculated one from the Alexandria database"}, "ground_state": {"method": "r²SCAN", "program": "dft", "energy_above_hull_meV_per_atom": 126, "band_gap_eV": 0.0, "band_gap_with_spin_orbit_eV": 0.0, "magnetic_order": "ferromagnetic"}, "notes_on_the_results": {"notes": ["It is a half-metal in HSE06: the majority spin has a gap of 3.96 eV, with the Fermi level about 0.4 eV above the gap's lower edge.", "In r²SCAN it isn't a half-metal.", "The remaining notes are on the crystal's structure and ground state.", "Spin–orbit coupling takes the ground state's largest spin moment from 0.29 to 0.18 μB."]}, "run_times": {"this_property": ["HSE06 single point with band energies (22 atoms, 4×4×4 k-mesh, bands at 4 k-points, spin-polarised): 57 s on 16 vCPUs (AMD EPYC).", "PBEsol+U single point (22 atoms, 16 k-points, spin-polarised): 7 s on 4 vCPUs (AMD EPYC).", "HSE06 single point (22 atoms, 4×4×4 k-mesh, spin-polarised): 41 s on 16 vCPUs (AMD EPYC).", "Together these used 27 vCPU-minutes."]}}